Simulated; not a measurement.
{"formula": "Pr2Pd2In", "space_group": "P4/mbm", "property": "plasma frequency and Fermi velocity", "method": {"name": "r²SCAN", "program": "Our DFT code and BoltzTraP2 26.3.1", "known_error": "In our tests on 28 metals, its plasma frequencies missed the measured ones by 13% in the median and were mostly too high, most of all in the magnets Fe and FeSn, at 1.7 and 2.6 times the measured."}, "notes": ["BoltzTraP2 interpolated the bands from 576 irreducible k-points. The sums over the Fermi surface are at 300 K, without spin–orbit coupling. The plasma frequency is Drude's, unscreened. All electrons are taken to have one mean free path λ, which isn't calculated. Correlations that make electrons heavier are left out.", "The remaining notes are on the crystal's structure and ground state.", "Pr is calculated as trivalent, with its 4f electrons held in the core, so their moment and levels are left out. Its PAW file is pslibrary's, regenerated with an added f projector that was set by agreement with VASP."], "structure": {"cell": {"a": 7.858, "c": 3.92}, "sites": [["Pr", "4g", 0.1766, 0.6766, 0], ["Pd", "4h", 0.3738, 0.8738, 0.5], ["In", "2b", 0, 0, 0.5]], "relaxed_in": "r²SCAN", "starting_structure": "a calculated one from the Materials Project"}, "values": {"plasma_frequency_eV": 3.54, "rms_fermi_velocity_1e5_m_per_s": 4.39, "resistivity_times_mean_free_path_1e-16_ohm_m2": 18.9, "lowest_plasma_frequency_eV": 3.34, "highest_plasma_frequency_eV": 3.89, "resistivity_times_mean_free_path_along_best_axis_1e-16_ohm_m2": 17.1, "resistivity_times_mean_free_path_along_worst_axis_1e-16_ohm_m2": 19.8}, "ground_state": {"method": "r²SCAN", "program": "our DFT code", "energy_above_hull_meV_per_atom": 0, "magnetic_order_without_4f_moments": "none"}, "notes_on_the_results": {"notes": ["The plasma frequency is 3.34 eV in the ab plane and 3.89 along c, with a root mean square of 3.54. On their own k-mesh, these sums have 0.60 states per eV and atom at the Fermi level.", "The resistivity times λ is 19.8 × 10⁻¹⁶ Ω m² in the ab plane and 17.1 along c, with a harmonic mean of 18.9."]}, "run_times": {"this_property": ["Our DFT code, r²SCAN single point with band energies (10 atoms, 180 k-points, bands at 42 k-points): 19 s on 4 vCPUs (AMD EPYC).", "Our DFT code, r²SCAN single point with band energies, 6 runs (10 atoms, 180 k-points): from 12 s (bands at 236 k-points) to 28 s (bands at 576 k-points) on 16 vCPUs (AMD EPYC), summing to 1.7 min.", "BoltzTraP2, band interpolation and Boltzmann transport, 4 runs (10 atoms): from 4 s (7 bands, 42 irreducible k-points) to 7 s (8 bands, 576 irreducible k-points) on 4 vCPUs (AMD EPYC), summing to 19 s.", "Together these used 30 vCPU-minutes."]}}